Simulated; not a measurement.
{"subject": "A step of wet etching: the Ga–O bond of Ga(OH)₂(H₂O)–OSn(OH)₃, attacked in water by oxalic acid, with 3 further water molecules", "context": "The cluster is a free molecule that stands for one site of an oxide of In, Ga, Zn or Sn, such as IGZO or ITO, with no lattice to hold it. A metal starts with at most four neighbours here, fewer than it has in many solids, and so may react far more easily than its film. Its levels include its uptake of water, which is taken to be fast, so they aren't like for like with a nonmetal's. It can take up only the case's own few waters, which it shares with any second metal, so it may still have too few. The etchant is met in oxalic acid. Clusters and etchants are crossed systematically, so this needn't be a workable etch, and one step's rate isn't a film's etch rate.", "cluster_smiles": "[OH][Sn]([OH])([OH])[O:2][Ga:1]([OH])([OH])<-[OH2]", "etchant_smiles": "[OH:3]C(=O)C(O)=O", "numbered_atoms": "1 is the centre, 2 leaves it, and 3 or an atom like it attacks. Protons on N, O, S and halogens are free to move, so the names are of the starting forms.", "total_charge": 0, "method": {"search": "A learned potential (OrbMol-v2), with a correction for the solvent that we fitted to DFT, searched at random for the complexes, intermediates and saddles, with protons passing directly or by way of the other molecules. It kept only paths on which the named etchant breaks the named bond, though a water may bind the centre too, and which leave the cluster's other bonds whole. So an attack by another of the molecules, on another bond or on a capping group may be faster. It also left out structures with a further bridge to a metal, which can be much lower. Most of that search ran on a quicker network that we taught to copy the potential, which then refined the lowest. A second search tried more of the waters on each metal, and other ways of sharing them and their protons, at the minima and saddles of the likelier paths, and a third did so again at those that then seemed to decide the barrier. DFT converged those that seemed clearly lower, and ωB97M-V chose among them. B3LYP-D4 binds each of a metal's ligands about 10 kJ/mol more weakly than ωB97M-V. That, and its liking for H₃O⁺, were then allowed for in choosing those forms, the paths and the side wells. All structures are closed shells, so no path by way of radicals, or of the solid's own electrons and holes, was searched.", "structures_and_vibrations": "B3LYP-D4 in PySCF, in a C-PCM continuum of water with SMD's radii (but at least 2 Å for metals), then converged the lowest candidates, followed each saddle downhill to both its ends by relaxations in short steps, and gave the vibrations, by differences of its forces. Its basis is def2-SVP on H to F, and def2-TZVP on heavier atoms without the main groups' f functions, with diffuse functions on N, chalcogens and halogens. Every structure, vibration and energy here is from DFT or beyond. ", "energies": "Final energies are single points by PySCF, in the def2-TZVPD basis with density fitting, in SMD's continuum of water at 25 °C, with SMD18's radii for Br and I and at least 2 Å for each metal. Elements past Kr have def2's scalar-relativistic core potentials, and there is no other relativity, no spin–orbit coupling and no counterpoise correction. The second continuum is C-PCM, with 1.2 times the van der Waals radii (1.32 Å for H, and at least 2.4 Å for metals) and no surface tensions. The values in a vacuum are on the same structures. There most ions with two or more negative charges don't bind their last electrons, which only the basis holds in. CCSD(T) is a composite estimate of its basis limit in a vacuum, with ωB97M-V's solvation energy added: Hartree–Fock in quadruple zeta, MP2's correlation extrapolated from triple and quadruple zeta (both by PySCF), and Psi4's DLPNO-CCSD(T) less its local MP2 in triple zeta, with its normal cut-offs, but for a tight one on pairs and looser ones on triples. The bases are jun-cc-pV(n+d)Z for H, B to F and Al to Cl, cc-pwCVnZ for the d block, and aug-cc-pwCVnZ less its highest diffuse shell for the heavier p block, with core potentials from Cu on. The d block's outer cores and the heavier p block's d shells are correlated, and other cores are frozen. On 14 small reactions of ours, the local approximation was 0.014 eV (0.6% of their mean size) from canonical CCSD(T) on average, and at most 0.04 eV (3%), and bound every complex a little too weakly.", "charges_and_bond_orders": "Charges, Wiberg's bond orders (both in intrinsic atomic orbitals) and frontier levels are ωB97M-V's in SMD. Atoms are numbered by their lines in that point's own structure, and angles are in degrees.", "free_energies": "A free energy adds to each method's energy the zero-point and thermal terms of a rigid rotor and harmonic oscillator, with Grimme's free-rotor entropy for soft modes, at 1 mol/L. Each state is the lowest arrangement that was found for it, with no symmetry number or entropy of conformers, so values are for one bond. Changes of conformer and of hydrogen bonds, the moves of protons away from an intermediate's centre or within the reactants' and products' complexes, and a metal's uptake of water are all taken to be fast.", "barriers_and_rates": "The barrier is the largest rise in free energy along the path, from the separate reactants, their complex, or any intermediate that is reached before that rise's top. B3LYP-D4, with estimated thermal terms, judges which minima off the path are so reached. But where such a minimum seemed deep enough to raise the barrier, and its way in lay within about 30 kJ/mol of that top, ωB97M-V at 25 °C settles it for all methods. Every method's barrier is along the path that is lowest by ωB97M-V, which needn't be its own lowest. Rates are Eyring's, with no tunnelling or recrossing. The continuum is that of pure water at 25 °C at every temperature, which is a rough stand-in for a hot or concentrated bath, and its own entropy is counted in the energy. Bringing molecules together costs a gas's entropy here, so a barrier from the separate reactants probably grows too fast with temperature, by roughly 15 kJ/mol in 100 K, and these rates give no reliable activation energy."}, "known_errors": "These calculations missed their check against measurements, in every method. On 31 measured rates of molecules in water, ωB97M-V's barriers are 13 kJ/mol (17%) off on average, which is over a hundredfold in rate. It orders 49 of 53 clearly different pairs of molecules' rates rightly, but its differences are about as far off as the measured ones are large. Against 19 etch rates of Si, Ge and their compounds, each taken as one site's barrier, it's 27 kJ/mol (30%) off, and orders only 16 of 21 clear pairs rightly, so it doesn't predict selectivities. Its 22 activation energies are 30 kJ/mol (51%) too low on average. No molecule tested an oxidation, fluoride's attack on Si, or any bond of Si or Ge but Si–O, and nothing tested HfO₂, ZrO₂, a low-k film or any III–V compound but AlN. For metals, ωB97M-V's barriers are 15 kJ/mol (29%) too low on average for eight exchanges on dissolved Al and Ga. Against nine etch rates of metals' oxides they are 44 (54%) too low, and order only 8 of 14 clear pairs rightly. In our own tests, three new searches in place of the one, with an earlier and less thorough way of following them up, moved 102 barriers by 4 kJ/mol (6%) on average, 13 of them by over 10, and by at most 26. Converging and vibrating the structures again in a triple-zeta basis on every atom moved 21 smaller cases' barriers by 1.2 kJ/mol (1.4%) on average, and by at most 4. The forces leave out the grid's response. Adding it, on a finer grid, moved 34 structures' free energies by 0.3 kJ/mol on average (0.4% of a typical barrier), and by at most 3.", "separate_reactants": {"about": "The zero of every level is the cluster alone at 1 mol/L, and the etchant together with its waters at 1 mol/L, each in the continuum. Its metal has taken up no more water there, so the other levels include any that it then binds.", "cluster": {"centre": "Ga2", "centre's_charge": 1.39, "centre's_neighbours": [{"atoms": "Ga2–O5", "group": "O(Sn), which leaves", "length_ang": 1.844, "bond_order": 0.67, "charge": -1.02, "hydrogen_bonds_accepted": 0}, {"atoms": "Ga2–O1", "group": "OH", "length_ang": 1.831, "bond_order": 0.7, "charge": -0.94, "hydrogen_bonds_accepted": 0, "angle_from_the_leaving_atom": 111}, {"atoms": "Ga2–O3", "group": "OH", "length_ang": 1.832, "bond_order": 0.7, "charge": -0.94, "hydrogen_bonds_accepted": 0, "angle_from_the_leaving_atom": 116}, {"atoms": "Ga2–O4", "group": "OH₂", "length_ang": 2.006, "bond_order": 0.39, "charge": -0.7, "hydrogen_bonds_accepted": 0, "angle_from_the_leaving_atom": 103}], "highest_filled_eV": -10.922, "lowest_empty_eV": -0.224}, "etchant_with_its_waters": {"molecules": "C₂H₂O₄ + 3 H₂O", "highest_filled_eV": -10.812, "imaginary_modes_counted_as_real_per_cm": ["71i"]}}, "mechanism": "binding first: the metal takes a new group, beside its waters or in place of one, and the bond breaks afterwards", "lowest_path_found": [{"point": "the reactants' complex", "molecules": "GaSnH₁₄O₁₀⁺ + C₂HO₄⁻", "free_energy_at_25_C_kJ_per_mol": {"ωB97M-V": -84.7, "PBE0-D3(BJ)": -74.3, "r²SCAN-D4": -97.5, "LC-ωPBE-D3(BJ)": -77.8, "ωB97M-V in C-PCM": -79.3}, "energy_without_thermal_terms_by_ωB97M-V_kJ_per_mol": -176.3, "centre": "Ga6", "centre's_charge": 1.36, "centre's_neighbours": [{"atoms": "Ga6–O5", "group": "OH(Sn), which leaves", "length_ang": 1.931, "bond_order": 0.48, "charge": -0.82, "hydrogen_bonds_accepted": 0}, {"atoms": "Ga6–O7", "group": "OH", "length_ang": 1.833, "bond_order": 0.73, "charge": -0.92, "hydrogen_bonds_accepted": 0, "angle_from_the_leaving_atom": 124}, {"atoms": "Ga6–O8", "group": "OH₂", "length_ang": 2.08, "bond_order": 0.35, "charge": -0.69, "hydrogen_bonds_accepted": 0, "angle_from_the_leaving_atom": 89}, {"atoms": "Ga6–O9", "group": "OH₂", "length_ang": 2.061, "bond_order": 0.36, "charge": -0.71, "hydrogen_bonds_accepted": 0, "angle_from_the_leaving_atom": 89}, {"atoms": "Ga6–O17", "group": "OH", "length_ang": 1.885, "bond_order": 0.55, "charge": -0.82, "hydrogen_bonds_accepted": 2, "angle_from_the_leaving_atom": 106}]}, {"point": "saddle 1", "what": "Between the two ends of its descents, Ga6–O15 forms.", "unstable_mode_per_cm": "78i", "that_mode_mostly_changes": ["Ga6–O15"], "free_energy_at_25_C_kJ_per_mol": {"ωB97M-V": -70.3, "PBE0-D3(BJ)": -61.7, "r²SCAN-D4": -82.6, "LC-ωPBE-D3(BJ)": -65.6, "ωB97M-V in C-PCM": -79.9}, "energy_without_thermal_terms_by_ωB97M-V_kJ_per_mol": -149.9, "centre": "Ga6", "centre's_charge": 1.38, "centre's_neighbours": [{"atoms": "Ga6–O5", "group": "OH(Sn), which leaves", "length_ang": 1.893, "bond_order": 0.52, "charge": -0.83, "hydrogen_bonds_accepted": 0}, {"atoms": "Ga6–O8", "group": "OH", "length_ang": 1.836, "bond_order": 0.66, "charge": -0.83, "hydrogen_bonds_accepted": 1, "angle_from_the_leaving_atom": 121}, {"atoms": "Ga6–O9", "group": "OH", "length_ang": 1.84, "bond_order": 0.67, "charge": -0.88, "hydrogen_bonds_accepted": 1, "angle_from_the_leaving_atom": 108}, {"atoms": "Ga6–O15", "group": "O(C)", "length_ang": 2.566, "bond_order": 0.15, "charge": -0.62, "hydrogen_bonds_accepted": 1, "angle_from_the_leaving_atom": 80}, {"atoms": "Ga6–O17", "group": "OH₂", "length_ang": 1.97, "bond_order": 0.44, "charge": -0.7, "hydrogen_bonds_accepted": 0, "angle_from_the_leaving_atom": 96}]}, {"point": "intermediate 1", "what": "an intermediate with the bond whole, and a new group other than water on the metal", "molecules": "GaSnC₂H₁₅O₁₄", "free_energy_at_25_C_kJ_per_mol": {"ωB97M-V": -96.0, "PBE0-D3(BJ)": -75.9, "r²SCAN-D4": -106.8, "LC-ωPBE-D3(BJ)": -85.4, "ωB97M-V in C-PCM": -97.0}, "energy_without_thermal_terms_by_ωB97M-V_kJ_per_mol": -180.2, "centre": "Ga6", "centre's_charge": 1.31, "centre's_neighbours": [{"atoms": "Ga6–O5", "group": "OH(Sn), which leaves", "length_ang": 1.967, "bond_order": 0.44, "charge": -0.82, "hydrogen_bonds_accepted": 0}, {"atoms": "Ga6–O7", "group": "OH", "length_ang": 1.906, "bond_order": 0.55, "charge": -0.86, "hydrogen_bonds_accepted": 1, "angle_from_the_leaving_atom": 94}, {"atoms": "Ga6–O8", "group": "OH₂", "length_ang": 2.093, "bond_order": 0.33, "charge": -0.67, "hydrogen_bonds_accepted": 0, "angle_from_the_leaving_atom": 90}, {"atoms": "Ga6–O9", "group": "OH₂", "length_ang": 2.077, "bond_order": 0.34, "charge": -0.67, "hydrogen_bonds_accepted": 0, "angle_from_the_leaving_atom": 175}, {"atoms": "Ga6–O15", "group": "O(C)", "length_ang": 1.973, "bond_order": 0.46, "charge": -0.63, "hydrogen_bonds_accepted": 0, "angle_from_the_leaving_atom": 92}, {"atoms": "Ga6–O17", "group": "OH₂", "length_ang": 2.011, "bond_order": 0.4, "charge": -0.72, "hydrogen_bonds_accepted": 0, "angle_from_the_leaving_atom": 92}]}, {"point": "saddle 2", "what": "Between the two ends of its descents, Ga6–O10 forms.", "unstable_mode_per_cm": "71i", "that_mode_mostly_changes": ["Ga6–O10"], "free_energy_at_25_C_kJ_per_mol": {"ωB97M-V": -72.1, "PBE0-D3(BJ)": -55.7, "r²SCAN-D4": -77.5, "LC-ωPBE-D3(BJ)": -64.1, "ωB97M-V in C-PCM": -65.3}, "energy_without_thermal_terms_by_ωB97M-V_kJ_per_mol": -158.6, "centre": "Ga6", "centre's_charge": 1.34, "centre's_neighbours": [{"atoms": "Ga6–O5", "group": "OH(Sn), which leaves", "length_ang": 1.931, "bond_order": 0.48, "charge": -0.83, "hydrogen_bonds_accepted": 0}, {"atoms": "Ga6–O7", "group": "OH₂", "length_ang": 2.017, "bond_order": 0.4, "charge": -0.7, "hydrogen_bonds_accepted": 0, "angle_from_the_leaving_atom": 86}, {"atoms": "Ga6–O8", "group": "OH", "length_ang": 1.834, "bond_order": 0.7, "charge": -0.94, "hydrogen_bonds_accepted": 0, "angle_from_the_leaving_atom": 111}, {"atoms": "Ga6–O9", "group": "OH₂", "length_ang": 2.083, "bond_order": 0.34, "charge": -0.69, "hydrogen_bonds_accepted": 0, "angle_from_the_leaving_atom": 89}, {"atoms": "Ga6–O10", "group": "O(C)", "length_ang": 2.834, "bond_order": 0.07, "charge": -0.64, "hydrogen_bonds_accepted": 2, "angle_from_the_leaving_atom": 76}, {"atoms": "Ga6–O15", "group": "O(C)", "length_ang": 1.934, "bond_order": 0.48, "charge": -0.63, "hydrogen_bonds_accepted": 0, "angle_from_the_leaving_atom": 141}]}, {"point": "intermediate 2", "what": "an intermediate with the bond whole, and a new group other than water on the metal", "molecules": "GaSnC₂H₁₃O₁₃ + H₂O", "free_energy_at_25_C_kJ_per_mol": {"ωB97M-V": -134.0, "PBE0-D3(BJ)": -114.4, "r²SCAN-D4": -141.2, "LC-ωPBE-D3(BJ)": -125.3, "ωB97M-V in C-PCM": -134.8}, "energy_without_thermal_terms_by_ωB97M-V_kJ_per_mol": -219.1, "centre": "Ga6", "centre's_charge": 1.33, "centre's_neighbours": [{"atoms": "Ga6–O5", "group": "OH(Sn), which leaves", "length_ang": 1.925, "bond_order": 0.48, "charge": -0.83, "hydrogen_bonds_accepted": 0}, {"atoms": "Ga6–O7", "group": "OH₂", "length_ang": 2.088, "bond_order": 0.34, "charge": -0.67, "hydrogen_bonds_accepted": 0, "angle_from_the_leaving_atom": 88}, {"atoms": "Ga6–O8", "group": "OH₂", "length_ang": 2.005, "bond_order": 0.4, "charge": -0.7, "hydrogen_bonds_accepted": 0, "angle_from_the_leaving_atom": 93}, {"atoms": "Ga6–O9", "group": "OH₂", "length_ang": 2.001, "bond_order": 0.41, "charge": -0.71, "hydrogen_bonds_accepted": 0, "angle_from_the_leaving_atom": 94}, {"atoms": "Ga6–O10", "group": "O(C)", "length_ang": 1.996, "bond_order": 0.39, "charge": -0.61, "hydrogen_bonds_accepted": 1, "angle_from_the_leaving_atom": 90}, {"atoms": "Ga6–O15", "group": "O(C)", "length_ang": 1.965, "bond_order": 0.44, "charge": -0.63, "hydrogen_bonds_accepted": 0, "angle_from_the_leaving_atom": 171}]}, {"point": "saddle 3", "what": "Between the two ends of its descents, Ga6–O5 breaks.", "unstable_mode_per_cm": "70i", "that_mode_mostly_changes": ["O5–Ga6"], "free_energy_at_25_C_kJ_per_mol": {"ωB97M-V": -85.4, "PBE0-D3(BJ)": -67.6, "r²SCAN-D4": -91.7, "LC-ωPBE-D3(BJ)": -74.9, "ωB97M-V in C-PCM": -82.7}, "energy_without_thermal_terms_by_ωB97M-V_kJ_per_mol": -176.9, "centre": "Ga6", "centre's_charge": 1.34, "centre's_neighbours": [{"atoms": "Ga6–O5", "group": "OH(Sn), which leaves", "length_ang": 2.643, "bond_order": 0.14, "charge": -0.85, "hydrogen_bonds_accepted": 1}, {"atoms": "Ga6–O7", "group": "OH", "length_ang": 1.842, "bond_order": 0.7, "charge": -0.94, "hydrogen_bonds_accepted": 0, "angle_from_the_leaving_atom": 171}, {"atoms": "Ga6–O8", "group": "OH₂", "length_ang": 1.981, "bond_order": 0.42, "charge": -0.71, "hydrogen_bonds_accepted": 0, "angle_from_the_leaving_atom": 84}, {"atoms": "Ga6–O9", "group": "OH₂", "length_ang": 2.012, "bond_order": 0.38, "charge": -0.69, "hydrogen_bonds_accepted": 0, "angle_from_the_leaving_atom": 64}, {"atoms": "Ga6–O12", "group": "O(C)", "length_ang": 1.975, "bond_order": 0.43, "charge": -0.63, "hydrogen_bonds_accepted": 0, "angle_from_the_leaving_atom": 80}, {"atoms": "Ga6–O15", "group": "O(C)", "length_ang": 1.986, "bond_order": 0.4, "charge": -0.62, "hydrogen_bonds_accepted": 1, "angle_from_the_leaving_atom": 78}]}, {"point": "the products' complex", "molecules": "GaC₂H₈O₈⁺ + SnH₇O₆⁻", "free_energy_at_25_C_kJ_per_mol": {"ωB97M-V": -122.4, "PBE0-D3(BJ)": -105.7, "r²SCAN-D4": -134.3, "LC-ωPBE-D3(BJ)": -116.4, "ωB97M-V in C-PCM": -124.1}, "energy_without_thermal_terms_by_ωB97M-V_kJ_per_mol": -195.6, "centre": "Ga6", "centre's_charge": 1.34, "centre's_neighbours": [{"atoms": "Ga6–O5", "group": "OH₂(Sn), which leaves", "length_ang": 6.212, "bond_order": 0, "charge": -0.71, "hydrogen_bonds_accepted": 0}, {"atoms": "Ga6–O7", "group": "OH₂", "length_ang": 1.967, "bond_order": 0.43, "charge": -0.72, "hydrogen_bonds_accepted": 0}, {"atoms": "Ga6–O8", "group": "OH₂", "length_ang": 2.091, "bond_order": 0.33, "charge": -0.67, "hydrogen_bonds_accepted": 0}, {"atoms": "Ga6–O9", "group": "OH₂", "length_ang": 1.973, "bond_order": 0.43, "charge": -0.72, "hydrogen_bonds_accepted": 0}, {"atoms": "Ga6–O12", "group": "O(C)", "length_ang": 1.981, "bond_order": 0.42, "charge": -0.64, "hydrogen_bonds_accepted": 0}, {"atoms": "Ga6–O15", "group": "O(C)", "length_ang": 1.974, "bond_order": 0.43, "charge": -0.64, "hydrogen_bonds_accepted": 0}, {"atoms": "Ga6–O16", "group": "OH₂", "length_ang": 1.992, "bond_order": 0.42, "charge": -0.71, "hydrogen_bonds_accepted": 0}]}], "barrier": {"at_25_C_kJ_per_mol": {"ωB97M-V": 48.6, "PBE0-D3(BJ)": 46.8, "r²SCAN-D4": 49.5, "LC-ωPBE-D3(BJ)": 50.4, "ωB97M-V in C-PCM": 52.0}, "range_over_the_methods_kJ_per_mol": 5.2, "that_range_as_percent_of_ωB97M-V's_barrier": 11, "by_ωB97M-V_it_runs": "from intermediate 2 to saddle 3", "its_parts_by_ωB97M-V_kJ_per_mol": {"energy_in_a_vacuum": -2.6, "the_continuum": 44.7, "zero_point_energy": 2.7, "thermal_enthalpy": -3.4, "minus_T_times_entropy": 7.1}, "the_same_rise_by_the_structures'_B3LYP-D4_kJ_per_mol": 49.3}, "rates": [{"celsius": 25, "barrier_by_ωB97M-V_kJ_per_mol": 48.6, "log10_of_the_rate_per_second_with_1_mol_per_L_of_etchant": {"ωB97M-V": 4.3, "PBE0-D3(BJ)": 4.6, "r²SCAN-D4": 4.1, "LC-ωPBE-D3(BJ)": 4.0, "ωB97M-V in C-PCM": 3.7}}, {"celsius": 80, "barrier_by_ωB97M-V_kJ_per_mol": 49.7, "log10_of_the_rate_per_second_with_1_mol_per_L_of_etchant": {"ωB97M-V": 5.5, "PBE0-D3(BJ)": 5.8, "r²SCAN-D4": 5.4, "LC-ωPBE-D3(BJ)": 5.2, "ωB97M-V in C-PCM": 5.0}}], "net_reaction": {"about": "That bond's reaction with the neutral reagent, between separate molecules in the continuum with no explicit water, each at 1 mol/L but for water, which is pure. Against eight measured equilibria, ωB97M-V's net reactions are 28 kJ/mol (109%) too favourable for the four in which HF replaces a borate's OH, and 6 (47%) off on average for the rest.", "smiles": "O=C(O)C(=O)O + [OH][Ga]([OH])(<-[OH2])[O][Sn]([OH])([OH])[OH] >> O=C(O)C(=O)[O][Ga]([OH])([OH])<-[OH2] + [OH][Sn]([OH])([OH])[OH]", "free_energy_at_25_C_kJ_per_mol": {"ωB97M-V": -25.9, "PBE0-D3(BJ)": -26.4, "r²SCAN-D4": -25.1, "LC-ωPBE-D3(BJ)": -25.0, "CCSD(T)": -21.9, "ωB97M-V in C-PCM": -22.7}, "energy_without_thermal_terms_by_ωB97M-V_kJ_per_mol": -14.3}, "other_saddles_or_held_points": {"about": "These are the structures' own B3LYP-D4 energies, with no thermal terms, above the reactants' complex. None is on the paths above.", "list": [{"between": ["intermediate 2", "an intermediate with the bond whole, and a new group other than water on the metal"], "is_a_saddle": true, "energy_kJ_per_mol": 25.5, "changing_bonds_ang": ["Sn–O 2.35", "O–H 1.19", "O–H 1.60", "O–H 1.24"]}, {"between": ["the products' complex", "an intermediate with the bond whole, and a new group other than water on the metal"], "is_a_saddle": false, "energy_kJ_per_mol": 48.5, "changing_bonds_ang": ["O–Ga 3.48"]}]}, "starts_in_the_search": 8607, "series": ["Ga(OH)₂(H₂O) bound to a metal through O, in which what changes is the group that leaves", "Ga(OH)₂(H₂O)–OSn(OH)₃ with each etchant"], "structures_ang": {"the separate cluster": ["O -2.381 1.336 1.273", "Ga -0.571 1.055 1.256", "O 0.352 1.972 2.545", "O -0.323 -0.885 1.705", "O 0.093 1.187 -0.459", "Sn 0.499 -0.240 -1.719", "O -0.702 -0.440 -3.279", "O 2.225 -0.021 -2.659", "O 0.503 -1.881 -0.553", "H -2.714 1.474 2.173", "H 1.310 1.914 2.405", "H 0.316 -1.042 2.421", "H -0.012 -1.418 0.903", "H -1.635 -0.501 -3.011", "H 2.954 0.146 -2.037", "H 0.086 -2.656 -0.966"], "the reactants' complex": ["O 2.327 1.967 -0.747", "Sn 0.289 2.078 -0.855", "O -0.012 3.875 0.006", "O 0.005 2.705 -2.747", "O 0.310 1.093 1.040", "Ga 1.078 -0.598 1.567", "O 1.790 -0.930 3.223", "O -0.822 -1.233 2.126", "O 2.912 0.099 0.938", "O -2.895 -3.927 -0.775", "C -1.959 -3.158 -0.620", "O -0.802 -3.548 -0.136", "C -2.081 -1.673 -1.003", "O -1.934 -1.378 -2.204", "O -2.298 -0.865 -0.050", "O -1.865 1.623 -0.673", "O 0.977 -1.713 0.051", "O 0.383 0.089 -1.790", "H 2.731 1.885 -1.625", "H -1.480 -1.111 1.383", "H -0.108 3.669 -2.771", "H 2.798 0.842 0.252", "H -2.081 0.653 -0.451", "H -2.366 1.844 -1.477", "H 3.447 0.464 1.661", "H 0.260 3.868 0.938", "H -1.187 -0.776 2.901", "H -0.477 -0.239 -2.144", "H -0.503 1.282 1.535", "H -0.100 -2.798 -0.052", "H 1.835 -2.108 -0.167", "H 1.148 -1.346 3.816", "H 0.679 -0.635 -1.154"], "saddle 1": ["O 1.681 2.023 -1.045", "Sn -0.341 1.774 -1.101", "O -0.932 3.293 0.091", "O -0.684 2.568 -2.927", "O -0.163 0.497 0.620", "Ga 0.879 -1.062 0.878", "O 2.889 2.062 1.294", "O 0.288 -2.438 1.941", "O 1.804 -1.389 -0.679", "O -1.751 -3.850 1.473", "C -2.594 -3.387 0.586", "O -3.651 -3.944 0.333", "C -2.184 -2.093 -0.164", "O -3.079 -1.230 -0.305", "O -0.998 -2.031 -0.580", "O -2.419 1.120 -1.081", "O 2.171 -0.235 2.115", "O 0.004 -0.131 -2.129", "H 1.964 2.685 -1.695", "H -0.916 -3.253 1.631", "H -0.967 3.492 -2.836", "H 2.465 2.101 0.384", "H -2.646 0.159 -0.798", "H -2.860 1.276 -1.933", "H 2.724 -1.093 -0.601", "H -0.157 3.724 0.486", "H 0.398 -2.261 2.888", "H -0.612 -0.823 -1.753", "H -0.496 0.915 1.430", "H 2.935 -0.786 2.355", "H 2.524 0.687 1.807", "H 3.843 2.143 1.144", "H 0.882 -0.511 -1.827"], "intermediate 1": ["O 0.020 2.400 0.182", "Sn 0.096 1.202 1.843", "O 2.231 1.179 1.408", "O 0.134 2.733 3.166", "O -0.025 -0.451 0.545", "Ga 0.737 -0.763 -1.241", "O 2.410 0.044 -0.815", "O 1.543 -2.584 -0.598", "O 1.423 -1.208 -3.151", "O -3.094 -0.760 0.385", "C -2.634 -0.635 -0.781", "O -2.623 0.417 -1.468", "C -2.042 -1.898 -1.447", "O -2.790 -2.855 -1.666", "O -0.796 -1.881 -1.786", "O 0.264 -0.180 3.307", "O -0.068 0.937 -1.951", "O -2.115 1.094 1.952", "H -0.745 2.996 0.208", "H 2.126 -2.499 0.176", "H 0.214 3.583 2.705", "H 2.387 0.711 0.470", "H 0.161 0.234 4.178", "H 2.351 -1.498 -3.186", "H 0.907 -1.901 -3.596", "H 2.754 0.689 2.064", "H 0.876 -3.251 -0.363", "H -2.556 0.417 1.340", "H -0.244 -1.267 1.018", "H 0.003 1.606 -1.188", "H -1.050 0.795 -2.017", "H 2.716 0.652 -1.504", "H -2.570 1.941 1.808"], "saddle 2": ["O -2.574 1.787 1.726", "Sn -0.480 1.051 1.433", "O -0.468 0.335 3.315", "O 0.257 2.853 1.944", "O 1.366 0.081 1.008", "Ga 2.433 -0.325 -0.550", "O 1.875 1.483 -1.249", "O 4.200 0.077 -0.265", "O 2.465 -2.328 0.024", "O 0.040 -1.786 -0.965", "C -0.121 -1.485 -2.193", "O -1.193 -1.268 -2.770", "C 1.203 -1.375 -3.008", "O 1.209 -1.641 -4.207", "O 2.255 -1.008 -2.350", "O -0.553 1.697 -0.502", "O -3.995 0.086 0.216", "O -1.485 -0.788 0.815", "H -2.681 2.734 1.530", "H 4.708 -0.708 -0.016", "H 0.472 2.885 2.889", "H 1.997 1.576 -2.207", "H -1.100 1.118 -1.057", "H 1.535 -2.560 -0.210", "H 2.566 -2.498 0.976", "H -0.827 -0.566 3.346", "H -3.248 1.301 1.176", "H -0.963 -1.252 0.068", "H 1.636 -0.451 1.775", "H -4.790 -0.350 0.562", "H -4.204 0.327 -0.701", "H 0.881 1.646 -1.053", "H -2.413 -0.651 0.499"], "intermediate 2": ["O -3.063 2.032 2.102", "Sn -1.453 0.936 1.514", "O -1.949 -0.574 2.782", "O 0.053 1.763 2.638", "O 0.055 -0.415 0.827", "Ga 0.925 -0.740 -0.860", "O 1.108 -2.738 -0.283", "O 2.752 -0.368 -0.125", "O 0.874 1.186 -1.400", "O -0.839 -1.130 -1.708", "C -0.772 -1.516 -2.940", "O -1.726 -1.778 -3.661", "C 0.696 -1.631 -3.475", "O 0.905 -2.003 -4.625", "O 1.602 -1.306 -2.616", "O -1.027 2.171 -0.090", "O 2.516 1.553 1.598", "O -2.710 -0.145 -0.051", "H -3.098 2.872 1.619", "H 3.187 -1.131 0.288", "H -0.162 2.663 2.926", "H 1.821 -3.235 -0.721", "H -1.807 2.303 -0.652", "H 0.082 1.662 -0.923", "H 0.759 1.314 -2.355", "H -2.604 -0.261 3.426", "H 2.702 0.365 0.585", "H -3.247 -0.854 0.339", "H 0.625 -0.666 1.570", "H 3.122 1.507 2.353", "H 1.599 1.633 1.993", "H 1.215 -2.893 0.671", "H -2.141 -0.576 -0.745"], "saddle 3": ["O 1.535 -3.451 0.212", "Sn 1.475 -1.436 0.163", "O 0.783 -1.413 2.322", "O 1.714 -1.155 -1.859", "O 1.114 0.574 0.235", "Ga -0.425 1.952 -1.415", "O -1.242 3.003 -2.687", "O -0.067 0.445 -2.649", "O 1.535 2.404 -1.468", "O -1.682 3.224 2.139", "C -1.402 2.658 1.089", "O -0.565 3.075 0.204", "C -2.066 1.291 0.730", "O -2.788 0.716 1.540", "O -1.761 0.849 -0.446", "O -0.724 -1.682 -0.251", "O -1.861 -1.838 2.187", "O 3.384 -1.366 0.823", "H 0.704 -3.834 -0.109", "H -0.863 -0.065 -2.874", "H 1.732 -1.992 -2.349", "H 1.007 0.892 1.144", "H -1.225 -1.987 0.547", "H 1.829 1.723 -0.798", "H 1.982 2.199 -2.307", "H -0.189 -1.596 2.445", "H 0.661 -0.242 -2.364", "H 1.260 -2.051 2.879", "H -1.139 -0.811 -0.464", "H -2.427 -2.450 2.680", "H -2.366 -1.003 2.071", "H -1.597 3.814 -2.294", "H 3.673 -0.446 0.922"], "the products' complex": ["O -1.754 -1.053 0.909", "Sn -0.565 -0.602 2.543", "O 0.509 0.024 4.163", "O -1.165 -2.366 3.376", "O -2.460 0.253 3.588", "Ga 0.488 0.303 -1.880", "O -0.586 -1.237 -1.293", "O -0.955 0.583 -3.367", "O -0.498 1.605 -0.773", "O 3.074 -0.787 -4.695", "C 2.333 -0.260 -3.869", "O 1.489 -0.876 -3.117", "C 2.363 1.292 -3.660", "O 3.121 1.993 -4.324", "O 1.544 1.719 -2.760", "O 1.843 0.082 -0.437", "O -0.540 1.291 1.701", "O 1.130 -1.263 1.566", "H -1.859 0.314 -3.128", "H 2.217 0.922 -0.125", "H -0.787 -2.457 4.265", "H -0.114 -2.084 -1.320", "H 0.121 1.854 2.133", "H -1.409 1.786 -1.054", "H -0.508 1.460 0.271", "H -0.079 0.299 4.883", "H -1.023 1.494 -3.702", "H 1.557 -0.461 0.407", "H -2.861 1.002 3.115", "H -3.171 -0.400 3.706", "H -2.259 -1.866 1.063", "H -1.068 -1.171 -0.358", "H 1.873 -1.392 2.175"]}, "run_times": ["search by a learned potential (OrbMol-v2) plus a model of solvation (33 atoms): 923 s on 32 vCPUs (Intel Xeon).", "convergence of saddles, with the descents to their ends, by B3LYP-D4 in C-PCM water, in PySCF, 8 runs (33 atoms): 446 to 2,497 s each on 16 vCPUs (AMD EPYC, Intel Xeon).", "relaxation of the lowest candidates by B3LYP-D4 in C-PCM water, in PySCF, 7 runs (33 atoms): 410 to 1,220 s each on 16 vCPUs (AMD EPYC, Intel Xeon).", "search by a learned potential (OrbMol-v2) plus a model of solvation, 7 runs (15 to 33 atoms): 175 to 1,769 s each on 16 vCPUs (AMD EPYC, Intel Xeon).", "vibrations by B3LYP-D4 in C-PCM water, in PySCF, 8 runs (33 atoms): 1,437 to 2,712 s each on 32 vCPUs (AMD EPYC, Intel Xeon).", "def2-TZVPD single points in PySCF, in four functionals in SMD water, and in ωB97M-V also in C-PCM and a vacuum, 13 runs (33 atoms): 766 to 1,203 s each on 16 vCPUs (AMD EPYC, Intel Xeon).", "relaxation of the lowest candidates by B3LYP-D4 in C-PCM water, in PySCF, 2 runs (15 to 16 atoms): 310 to 330 s each on 8 vCPUs (AMD EPYC).", "vibrations by B3LYP-D4 in C-PCM water, in PySCF, 4 runs (15 to 17 atoms): 163 to 358 s each on 16 vCPUs (AMD EPYC, Intel Xeon).", "relaxation of the lowest candidates by B3LYP-D4 in C-PCM water, in PySCF, 5 runs (8 to 17 atoms): 108 to 302 s each on 4 vCPUs (AMD EPYC).", "def2-TZVPD single points in PySCF, in four functionals in SMD water, and in ωB97M-V also in C-PCM and a vacuum, 6 runs (8 to 17 atoms): 79 to 539 s each on 4 vCPUs (AMD EPYC, Intel Xeon).", "search by a learned potential (OrbMol-v2) plus a model of solvation, 2 runs (8 to 9 atoms): 61 to 143 s each on 4 vCPUs (AMD EPYC).", "vibrations by B3LYP-D4 in C-PCM water, in PySCF, 2 runs (8 to 9 atoms): 72 to 149 s each on 4 vCPUs (AMD EPYC, Intel Xeon)."]}